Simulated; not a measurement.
{"formula": "KNaCmF6", "space_group": "P-3", "property": "refractive index and optical absorption", "method": {"name": "r²SCAN by independent particles, moved to HSE06's gap, without excitons, local fields, phonons or spin–orbit coupling", "program": "dft", "known_error": "We have no test on magnets, and in our tests on 54 other crystals with direct gaps over 1.2 eV, it missed the refractive index measured below the gap by 3% on average."}, "notes": ["The onsets share the error of HSE06's gap. We have no test on such magnets, and in our tests on four magnetic dioxides of actinides HSE06 missed the measured gap by 0.3 eV on average.", "The remaining notes are on the crystal's structure and ground state.", "Nearly all the compounds of Cm from which the hull is built are copies of like elements' compounds, so a missing competing phase is likelier than usual.", "A partly filled 5f shell has several states in r²SCAN, and a calculation can end in one that is up to 0.1 eV per atom above the lowest, with another gap and another ranking of the magnetic orders.", "The ground state's moments on curium are the spins alone, without the orbital moments that spin–orbit coupling brings. The real moments on curium, and their order, may be quite different, or they may vanish.", "r²SCAN puts the filled 5f levels of curium too high and the empty ones too low, so the real gap may be much wider than r²SCAN's, as it was by 1.5 to 2 eV in our tests of three dioxides.", "r²SCAN can choose the wrong magnetic order, or give one to a crystal that really has none."], "caution": "Some of these results are doubtful; see the notes after them.", "structure": {"cell": {"a": 6.177, "c": 7.683}, "sites": [["K", "2d", "1/3", "2/3", 0.1131], ["Na", "2c", 0, 0, 0.2836], ["Cm", "2d", "1/3", "2/3", 0.6255], ["F", "6g", 0.0665, 0.3842, 0.4031], ["F", "6g", 0.1026, 0.3811, 0.8186]], "relaxed_in": "r²SCAN", "starting_structure": "a guess, made by putting other elements into another crystal's structure, with its cell estimated from like compounds, by learned potentials and a fit to DFT's volumes"}, "values": {"refractive_index_at_long_wavelengths": 1.71, "electronic_permittivity": 2.91, "refractive_index_at_589_nm": 2.05, "refractive_index_at_589_nm_by_polarisation": {"across c": 2.13, "along c": 1.89}, "birefringence_at_long_wavelengths": 0.06, "birefringence_at_589_nm": 0.236, "abbe_number": null, "onset_of_direct_absorption_at_1_per_μm_eV": 2.2, "onset_above_band_gap_eV": 0.12, "onset_of_direct_absorption_at_10_per_μm_eV": 2.25, "direct_absorption_at_589_nm_per_μm": 0, "efficiency_of_an_ideal_solar_cell_0.5_μm_thick_by_direct_absorption_percent": 16.7}, "ground_state": {"method": "r²SCAN", "program": "dft", "energy_above_hull_meV_per_atom": 13, "magnetic_order": "ferromagnetic", "kind_of_order_is_decided_in_this_method": false}, "notes_on_the_results": {"notes": ["Every transition is moved up by 1.85 eV, which makes the least direct gap 2.20 eV, as in HSE06. The band gap in HSE06 is 2.08 eV, and without phonons nothing is absorbed between the two.", "The transition across r²SCAN's least direct gap, at A, is forbidden or nearly so: its Kane energy 2|p|²/m is under 0.01 eV. No transition at that point up to 3.0 eV higher has a mean Kane energy of 1 eV. But absorption is strong just above that gap, so the transition across the least direct gap doesn't describe the edge.", "The polarisations' onsets lie close together: their spread, from where one reaches 1 per μm to where all do, is 0.04 eV.", "Up to 9 eV, the mean ε₂, smoothed by 0.1 eV, has 5 peaks, of which the lowest in energy and the most prominent are 2.4 at 2.4 eV, 1.6 at 3.2 eV, 0.99 at 4.3 eV and 1.1 at 6.9 eV.", "The mean index doesn't rise from 656 nm to 486, where it is 1.88 and 1.60, so it has no Abbe number.", "Sunlight (AM1.5G) offers 13.0 mA/cm² above the band gap of 2.08 eV, of which a film 500 nm thick on a mirror, with no reflection at its front, absorbs 10.2 by direct transitions. With only the radiative loss of a perfect absorber with that gap, a film's efficiency would be 16.7%. That is as uncertain as the absorption near the edge.", "The shift exceeds the gap that it corrects, so the strength of the absorption near the edge is uncertain. Where that absorption is strong, the index is uncertain too, even at long wavelengths. In a magnet one shift for all transitions is crude, and those within an ion's own shell, which colour many such crystals, are missing. If p, d or f levels of Cm form a band edge, spin–orbit coupling mixes them, which can brighten a weak or forbidden transition, though not one that parity forbids. r²SCAN misplaces the f levels of Cm, so the transitions from or to them are unreliable.", "The remaining notes are on the crystal's structure and ground state.", "The magnetic order is undecided, since the lowest states are too close to rank with confidence."]}, "run_times": {"this_property": ["HSE06 single point with band energies, 2 runs (18 atoms, 36 k-points, bands at 3 k-points, spin-polarised): 2.1 to 3.5 min each on 16 vCPUs (Intel Xeon).", "PBEsol+U single point, 2 runs (18 atoms, 12 k-points, spin-polarised): 13 s each on 4 vCPUs (Intel Xeon).", "PBEsol+U search for the lowest filling of the orbitals (18 atoms, 12 k-points, spin-polarised, light settings): 65 s on 4 vCPUs (Intel Xeon).", "r²SCAN single point with independent-particle optics, 2 runs (18 atoms, 144 k-points, spin-polarised): 30 s (1 k-point for the optics, 46 empty bands) and 9.7 min (79 empty bands, k·p interpolation between the k-points) on 16 vCPUs (Intel Xeon).", "Together these used 4.3 vCPU-hours."]}}